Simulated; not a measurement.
{"formula": "V5Ru6Pt", "space_group": "Immm", "property": "magnetic ground state among collinear orders", "method": {"name": "r²SCAN", "program": "dft", "known_error": "On metals of V to Ni other than oxides and halides in our tests, it told rightly whether a magnet has a net moment or is an antiferromagnet in 82 of 96, made strong magnets' net moments 14% too large on average, and gave moments to 13 of 22 that have no magnetic order. Its competing phases and elements may have used any of our builds. Put on one zero, their energies agreed within 0.13 meV per atom in nine of ten, but about one magnetic run in fifty ended in another state."}, "notes": ["The values leave out spin–orbit coupling."], "values": {"magnetic_order": "none", "kind_of_order_is_decided_in_this_method": true, "net_moment_μB_per_formula_unit": 0.0}, "structure": {"cell": {"a": 4.087, "b": 6.54, "c": 12.195}, "sites": [["V", "2a", 0, 0, 0], ["V", "4i", 0, 0, 0.3552], ["V", "4j", 0.5, 0, 0.1828], ["Ru", "4h", 0, 0.2833, 0.5], ["Ru", "8l", 0, 0.227, 0.1703], ["Pt", "2d", 0.5, 0, 0.5]], "relaxed_in": "r²SCAN", "starting_structure": "a calculated one from the Alexandria database"}, "ground_state": {"method": "r²SCAN", "program": "dft", "energy_above_hull_meV_per_atom": 71}, "notes_on_the_results": {"notes": ["No lower state came from starting with parallel or opposed spins."]}}